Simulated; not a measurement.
{"formula": "Cr3(PO4)2", "space_group": "P2_1/c", "property": "dielectric response", "method": {"name": "r²SCAN+U (U = 1 eV on Cr) finite displacements for the vibrations and the Born charges, by forces and Berry phases, and PBEsol+U (U = 2.8 eV on Cr) perturbation theory for the electronic permittivity, at 0 K, in its magnetic order and averaged over that order's domains", "program": "dft", "known_error": "In our tests on magnetic insulators, nearly all with a U, PBEsol's electronic permittivity on its own structures was typically 17% above the measured one (17 crystals, whose mean errors ran from 5 to 40%), and in CrN, where it stood in as it does here, both permittivities were about 35% above those of one measured film."}, "notes": ["The indices and the reflectance, at normal incidence, hold well below the gap and above the vibrations, and the polarisability is by Clausius and Mossotti's relation. A single permittivity is a mean over directions, and the single index and the reflectance follow from the mean electronic permittivity. The principal indices are listed lowest first, and the birefringence is their spread.", "Tensors have x along a and y in the plane of a and b, and a Born tensor is that of the atom at its site's listed position, with a row for each direction of the field. An element's sites are numbered in the structure's order.", "The listed frequencies are harmonic, at Γ and transverse, with each degenerate set given once. Stability away from Γ wasn't calculated.", "The remaining notes are on the crystal's structure and ground state.", "In our tests on oxides, the gap in r²SCAN with a U missed measured ones by 0.5 eV on average, and was about as often too wide as too narrow.", "r²SCAN+U can choose the wrong magnetic order, or give one to a crystal that really has none."], "caution": "Some of these results are doubtful; see the notes after them.", "values": {"static_permittivity": 7.5, "electronic_permittivity": 3.53, "ionic_permittivity": 3.97, "refractive_index": 1.88, "principal_refractive_indices": [1.848, 1.889, 1.897], "birefringence": 0.049, "reflectance_below_the_gap": 0.093, "electronic_polarisability_Å3_per_formula_unit": 16.7, "static_permittivity_tensor": [[7.82, 0, -0.19], [0, 6.86, 0], [-0.19, 0, 7.82]], "electronic_permittivity_tensor": [[3.55, 0, 0.05], [0, 3.6, 0], [0.05, 0, 3.44]], "born_charges_e": [{"site": "Cr1", "mean": 2.33, "tensor": [[2.68, 0.1, 0.32], [0.02, 2.65, -0.19], [0.07, 0.03, 1.65]]}, {"site": "Cr2", "mean": 2.24, "tensor": [[1.97, 0.42, 0.06], [0.26, 2.32, -0.03], [0.07, -0.09, 2.44]]}, {"site": "P", "mean": 3.59, "tensor": [[3.55, -0.01, -0.25], [0.22, 3.54, 0.11], [0.02, -0.1, 3.67]]}, {"site": "O1", "mean": -1.77, "tensor": [[-0.95, 0.06, -0.08], [0.05, -1.98, -0.45], [-0.11, -0.52, -2.38]]}, {"site": "O2", "mean": -1.68, "tensor": [[-1.86, -0.3, 0.02], [-0.4, -1.96, -0.22], [0, -0.37, -1.22]]}, {"site": "O3", "mean": -1.75, "tensor": [[-2.35, -0.12, -0.28], [0.06, -1.86, -0.18], [-0.34, -0.31, -1.05]]}, {"site": "O4", "mean": -1.79, "tensor": [[-1.71, -0.46, 0.36], [-0.44, -1.38, 0.25], [0.32, 0.43, -2.29]]}], "infrared_active_frequencies_cm-1": [74, 103, 107, 135, 145, 155, 165, 179, 192, 211, 214, 230, 267, 274, 284, 307, 325, 341, 350, 396, 402, 420, 422, 538, 544, 553, 563, 587, 605, 615, 646, 930, 934, 954, 959, 967, 981, 1115, 1126], "permittivity_that_each_adds": [0.12, 0.11, 0.57, 0.02, 0.08, 0.0, 0.01, 0.34, 0.01, 0.07, 0.37, 0.0, 0.11, 0.0, 0.34, 0.1, 0.25, 0.16, 0.11, 0.0, 0.03, 0.06, 0.06, 0.03, 0.04, 0.0, 0.03, 0.13, 0.11, 0.08, 0.03, 0.06, 0.0, 0.24, 0.02, 0.13, 0.01, 0.02, 0.11], "other_optical_frequencies_cm-1": [109, 125, 130, 156, 157, 187, 204, 206, 222, 230, 239, 247, 270, 284, 332, 343, 394, 397, 421, 439, 501, 519, 534, 564, 590, 597, 628, 638, 931, 935, 956, 971, 985, 1014, 1114, 1193], "highest_polar_longitudinal_frequency_cm-1": 1189}, "structure": {"cell": {"a": 4.97, "b": 9.514, "c": 8.099, "beta": 126.84}, "sites": [["Cr", "2a", 0, 0, 0], ["Cr", "4e", 0.2042, 0.1217, 0.6505], ["P", "4e", 0.3421, 0.6814, 0.3496], ["O", "4e", 0.0971, 0.5842, 0.1629], ["O", "4e", 0.2171, 0.6696, 0.817], ["O", "4e", 0.3124, 0.1768, 0.1141], ["O", "4e", 0.3835, 0.6154, 0.5397]], "relaxed_in": "r²SCAN+U (U = 1 eV on Cr)", "starting_structure": "a calculated one from the Materials Project"}, "ground_state": {"method": "r²SCAN+U", "program": "dft", "energy_above_hull_meV_per_atom": 41, "magnetic_order": "antiferromagnetic"}, "notes_on_the_results": {"notes": ["Perturbation theory here doesn't take r²SCAN with spin, so the electronic permittivity is PBEsol+U's, on the same structure. HSE06 gave no electronic permittivity. One of its runs stopped before its end. So PBEsol stood in for HSE06, with a U of 2.8 eV on Cr. In our tests PBEsol+U's value was 8 to 34% above HSE06's in seven magnets, and 81% in one with a narrow gap, so it doesn't compare well with another crystal's in HSE06.", "Of the 3.97 that the ions add to the mean permittivity, 0.57 comes from the vibration at 107 cm⁻¹ (kinetic energy 72% Cr and 24% O), 0.37 from that at 214 cm⁻¹ (68% O and 25% Cr) and 0.34 from that at 179 cm⁻¹ (64% Cr and 30% O). The lowest vibration that adds 0.1 or more is at 74 cm⁻¹ (62% Cr, 28% O and 10% P), and adds 0.12. The polar vibrations' mean frequency, weighted by what each adds and taken over inverse squares, is 181 cm⁻¹.", "The lowest optical vibration's kinetic energy is 62% Cr, 28% O and 10% P, and the highest one's 55% O and 44% P.", "The structure's symmetry forbids piezoelectricity.", "For comparison, the crystal was relaxed again and calculated wholly in PBEsol, with a U of 2.8 eV on Cr. Its volume there is 0.2% smaller. That gives a mean electronic permittivity of 3.54 and a static one of 7.59, with the lowest vibration at 74 cm⁻¹. That relaxation, and any run in PBEsol with phonons or Berry phases, count in this record's times, but not in its values.", "The remaining notes are on the crystal's structure and ground state.", "The crystal's relaxation moved far from the starting structure."]}, "run_times": {"this_property": ["r²SCAN+U finite-difference Γ-point phonons with their ground state (52 atoms, 24 k-points, spin-polarised): 3.8 h on 16 vCPUs (AMD EPYC).", "r²SCAN+U single point with Berry-phase polarisation, 79 runs (52 atoms, 45 k-points, spin-polarised): 8.0 to 12 min each on 16 vCPUs (AMD EPYC), summing to 13 h.", "HSE06 single point (52 atoms, 12 k-points, spin-polarised): 63 min on 16 vCPUs (AMD EPYC).", "HSE06 DFPT permittivity and Born charges with their ground state, unfinished (52 atoms, 12 k-points, spin-polarised): 10 h on 32 vCPUs (AMD EPYC).", "PBEsol+U single point, 4 runs (52 atoms, spin-polarised): from 18 s (16 k-points) to 52 s (72 k-points) on 16 vCPUs (AMD EPYC), summing to 2.2 min.", "PBEsol+U search for the lowest filling of the orbitals (52 atoms, 6 k-points, spin-polarised, light settings): 41 s on 4 vCPUs (AMD EPYC).", "PBEsol+U single point with band energies, 6 runs (52 atoms, 72 k-points, spin-polarised): from 62 s (bands at 9 k-points) to 4.3 min (bands at 70 k-points) on 16 vCPUs (AMD EPYC), summing to 13 min.", "PBEsol+U DFPT permittivity and Born charges with their ground state (52 atoms, 24 k-points, 96-point k-mesh for the field's response in a reduced basis, spin-polarised): 9.2 min on 32 vCPUs (AMD EPYC).", "PBEsol+U relaxation (52 atoms, 16 k-points, spin-polarised, 6 steps): 36 s on 16 vCPUs (AMD EPYC).", "PBEsol+U DFPT Γ-point phonons, permittivity and Born charges with their ground state (52 atoms, 24 k-points, 96-point k-mesh for the field's response in a reduced basis, spin-polarised): 2.3 h on 32 vCPUs (AMD EPYC).", "Together these used 685 vCPU-hours."]}}